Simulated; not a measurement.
{"series": "P in place of the X (X is the site's own atom), at the dangling bond that H166 leaves in a stack of Si₃N₄ on the polar faces of Al₀.₂₅Ga₀.₇₅N, and in stacks of the same bonding, by the channel's share of Al", "what_changes": "the channel's share of Al", "about": "These values are gathered from the members' own records, and the series may have further members that aren't given here. A pair of members is compared in the methods that have both. The methods disagree on it if two put it in opposite orders, each by more than any stated margin, and it's otherwise too close to tell if one is within that margin. Signs are counted likewise. A percentage is null where the mean size is within the margin. Agreement between methods doesn't show that they're right.", "quantities": [{"quantity": "the energy that passivation takes up, in eV, with atoms exchanged with their elements and the Fermi level at mid-gap in the material that each member names", "methods_and_checks": [{"for": ["0%: a dangling bond on Si, backed by three N, with GaN"], "about": "Plane-wave PAW DFT, with waves that fade out about a cutoff of 510 eV and end at 561, the one k-point (¼, ¼, ¼) and 0.01 eV of Gaussian smearing. The meta-GGA r²SCAN and the screened hybrid HSE06 each relaxed all the atoms, at a fixed lattice. The learned potential PET-MAD proposed the forms. Each defect is in its lowest held charge, and a group such as OH is whole unless a note says otherwise. A layer's band edges are calculated apart, in the same functional on a k-mesh, and lined up by the potential at its inner atoms. They are the bulk material's, and lack a thin layer's confinement, though a monolayer's are those of the lone sheet. A crystal's have r²SCAN's shift from spin–orbit coupling, which nothing else has, and a glass's lie in the tails of its bands. Against 10 measured activation energies of H₂'s reaction with dangling bonds and of the H's loss, with zero-point terms, HSE06 was 0.35 eV off on average (16% of their size). That missed our marks, but beat predicting no change between like cases. The others' mean misses were: HISS 0.36 eV (17%), r²SCAN 0.39 eV (18%). At the Si and Ge of a channel, its barriers counted from H₂ in the gas were on average 0.33 eV too low (21%), and its energies to free an H atom 0.48 eV too high (18%). Some of the measured barriers count from H₂ dissolved in the oxide, which could move that first error by 0.1 eV (6%) either way. Those are all in Si, SiGe, SiC or SiO₂, and no other material's, passivant's or step's energy was checked. r²SCAN's anharmonic X–H stretches were on average 2.6% from 12 measured ones, some of them on free surfaces. That failed our check, as it did no better between like cases than predicting no change. Against 10 measured levels of dangling bonds at Si and SiC under SiO₂, HSE06 was 0.58 eV off on average (28% of the gap). That failed our check, as it did no better between like cases than predicting no change. On Si its +1/0 levels were on average 0.31 eV too low (28%), and its 0/−1 levels 0.13 eV too high (12%). On SiC those of a C adatom over a second-layer C, which may not be the measured centre, were 2.01 eV too high (62%). On the hollow site, which was tried afterwards, its +1/0 level was 0.43 eV too low (13%), and its 0/−1 level 0.92 eV too high (28%). Against 46 measured levels of main-group defects in bulk crystals, placed in the middle of such stacks' channels, HSE06 gave a value for 43, and was 0.13 eV off on average (7% of the gap). That missed our marks, but beat predicting no change between like cases. Against 24 measured levels of transition metals placed likewise, HSE06 was 0.18 eV off on average (13% of the gap). That passed our check. Against 9 measured levels in insulators, which are less surely assigned, HSE06 gave a value for 7, and was 0.54 eV off on average (8% of the insulator's calculated gap), mostly too low. That missed our marks, but beat predicting no change between like cases. Against 36 measured valence offsets at insulators, HSE06 was 0.73 eV off on average (36% of their size), mostly too low. That missed our marks, but beat predicting no change between like cases. HSE06's isotropic hyperfine couplings were a median of 22% from 9 measured ones. That missed our marks, but beat predicting no change between like cases. For Si₃N₄ on the polar faces of GaN, the HSE06 barrier for holes from amorphous Si₃N₄ into GaN, at its (0001) face, is 0.10 eV (23%) over the median of 4 laboratories' measurements, which span 1.6 eV. For Si₃N₄ on the polar faces of GaN, the HSE06 barrier for holes from GaN into amorphous Si₃N₄, at its (000-1) face, is 0.51 eV (11% of the latter layer's calculated gap) under the median of 2 laboratories' measurements. At the nitride's K centre (a dangling bond on Si with three N behind it), HSE06 had the neutral's spin on that Si, as measured, at 6 of 6 sites, and the measured negative U at 2 of 6 sites (with no value at 1). The mean of its two levels was 1.22 eV too low (27% of the gap). This is no independent check. "}, {"for": ["25%: a dangling bond on Si, backed by three N, with Al₀.₂₅Ga₀.₇₅N"], "about": "Plane-wave PAW DFT, with waves that fade out about a cutoff of 510 eV and end at 561, the one k-point (¼, ¼, ¼) and 0.01 eV of Gaussian smearing. The meta-GGA r²SCAN and the screened hybrid HSE06 each relaxed all the atoms, at a fixed lattice. The learned potential PET-MAD proposed the forms. Each defect is in its lowest held charge, and a group such as OH is whole unless a note says otherwise. A layer's band edges are calculated apart, in the same functional on a k-mesh, and lined up by the potential at its inner atoms. They are the bulk material's, and lack a thin layer's confinement, though a monolayer's are those of the lone sheet. A crystal's have r²SCAN's shift from spin–orbit coupling, which nothing else has, and a glass's lie in the tails of its bands. Against 10 measured activation energies of H₂'s reaction with dangling bonds and of the H's loss, with zero-point terms, HSE06 was 0.35 eV off on average (16% of their size). That missed our marks, but beat predicting no change between like cases. The others' mean misses were: HISS 0.36 eV (17%), r²SCAN 0.39 eV (18%). At the Si and Ge of a channel, its barriers counted from H₂ in the gas were on average 0.33 eV too low (21%), and its energies to free an H atom 0.48 eV too high (18%). Some of the measured barriers count from H₂ dissolved in the oxide, which could move that first error by 0.1 eV (6%) either way. Those are all in Si, SiGe, SiC or SiO₂, and no other material's, passivant's or step's energy was checked. r²SCAN's anharmonic X–H stretches were on average 2.6% from 12 measured ones, some of them on free surfaces. That failed our check, as it did no better between like cases than predicting no change. Against 10 measured levels of dangling bonds at Si and SiC under SiO₂, HSE06 was 0.58 eV off on average (28% of the gap). That failed our check, as it did no better between like cases than predicting no change. On Si its +1/0 levels were on average 0.31 eV too low (28%), and its 0/−1 levels 0.13 eV too high (12%). On SiC those of a C adatom over a second-layer C, which may not be the measured centre, were 2.01 eV too high (62%). On the hollow site, which was tried afterwards, its +1/0 level was 0.43 eV too low (13%), and its 0/−1 level 0.92 eV too high (28%). Against 46 measured levels of main-group defects in bulk crystals, placed in the middle of such stacks' channels, HSE06 gave a value for 43, and was 0.13 eV off on average (7% of the gap). That missed our marks, but beat predicting no change between like cases. Against 24 measured levels of transition metals placed likewise, HSE06 was 0.18 eV off on average (13% of the gap). That passed our check. Against 9 measured levels in insulators, which are less surely assigned, HSE06 gave a value for 7, and was 0.54 eV off on average (8% of the insulator's calculated gap), mostly too low. That missed our marks, but beat predicting no change between like cases. Against 36 measured valence offsets at insulators, HSE06 was 0.73 eV off on average (36% of their size), mostly too low. That missed our marks, but beat predicting no change between like cases. HSE06's isotropic hyperfine couplings were a median of 22% from 9 measured ones. That missed our marks, but beat predicting no change between like cases. For Si₃N₄ on the polar faces of Al₀.₂₅Ga₀.₇₅N, the HSE06 barrier for holes from Al₀.₂₅Ga₀.₇₅N into amorphous Si₃N₄, at its (0001) face, is 0.83 eV (19% of the latter layer's calculated gap) under one laboratory's measurement. For Si₃N₄ on the polar faces of Al₀.₂₅Ga₀.₇₅N, the HSE06 barrier for electrons from Al₀.₂₅Ga₀.₇₅N into amorphous Si₃N₄, at its (0001) face, is 0.70 eV (94%) over one laboratory's measurement. At the nitride's K centre (a dangling bond on Si with three N behind it), HSE06 had the neutral's spin on that Si, as measured, at 6 of 6 sites, and the measured negative U at 2 of 6 sites (with no value at 1). The mean of its two levels was 1.22 eV too low (27% of the gap). This is no independent check. "}], "members": [{"member": "0%: a dangling bond on Si, backed by three N, with GaN", "HSE06": -0.22, "HISS": -0.16, "r²SCAN": -0.05}, {"member": "25%: a dangling bond on Si, backed by three N, with Al₀.₂₅Ga₀.₇₅N", "HSE06": -0.22, "HISS": -0.16, "r²SCAN": -0.05}], "agreement": {"margin": 0.05, "all methods": {"on_each_member's_sign": {"agree": 0, "disagree": 0, "too_close_to_tell": 2}, "on_each_pair's_order": {"agree": 0, "disagree": 0, "too_close_to_tell": 1}}, "HISS against HSE06": {"on_each_member's_sign": {"agree": 2, "disagree": 0}, "on_each_pair's_order": {"agree": 0, "disagree": 0, "too_close_to_tell": 1}, "mean_difference": 0.06, "mean_absolute_difference_as_percent_of_the_mean_size": 27.3, "mean_absolute_difference_in_changes_between_members_as_percent_of_their_mean_size": null}, "r²SCAN against HSE06": {"on_each_member's_sign": {"agree": 0, "disagree": 0, "too_close_to_tell": 2}, "on_each_pair's_order": {"agree": 0, "disagree": 0, "too_close_to_tell": 1}, "mean_difference": 0.17, "mean_absolute_difference_as_percent_of_the_mean_size": 77.3, "mean_absolute_difference_in_changes_between_members_as_percent_of_their_mean_size": null}}}, {"quantity": "the level +2/+1 with the passivant, in eV over the valence edge of the material that each member names", "methods_and_checks": [{"for": ["0%: a dangling bond on Si, backed by three N, with GaN"], "about": "Plane-wave PAW DFT, with waves that fade out about a cutoff of 510 eV and end at 561, the one k-point (¼, ¼, ¼) and 0.01 eV of Gaussian smearing. The meta-GGA r²SCAN and the screened hybrid HSE06 each relaxed all the atoms, at a fixed lattice. The learned potential PET-MAD proposed the forms. Each defect is in its lowest held charge, and a group such as OH is whole unless a note says otherwise. A layer's band edges are calculated apart, in the same functional on a k-mesh, and lined up by the potential at its inner atoms. They are the bulk material's, and lack a thin layer's confinement, though a monolayer's are those of the lone sheet. A crystal's have r²SCAN's shift from spin–orbit coupling, which nothing else has, and a glass's lie in the tails of its bands. Against 10 measured activation energies of H₂'s reaction with dangling bonds and of the H's loss, with zero-point terms, HSE06 was 0.35 eV off on average (16% of their size). That missed our marks, but beat predicting no change between like cases. The others' mean misses were: HISS 0.36 eV (17%), r²SCAN 0.39 eV (18%). At the Si and Ge of a channel, its barriers counted from H₂ in the gas were on average 0.33 eV too low (21%), and its energies to free an H atom 0.48 eV too high (18%). Some of the measured barriers count from H₂ dissolved in the oxide, which could move that first error by 0.1 eV (6%) either way. Those are all in Si, SiGe, SiC or SiO₂, and no other material's, passivant's or step's energy was checked. r²SCAN's anharmonic X–H stretches were on average 2.6% from 12 measured ones, some of them on free surfaces. That failed our check, as it did no better between like cases than predicting no change. Against 10 measured levels of dangling bonds at Si and SiC under SiO₂, HSE06 was 0.58 eV off on average (28% of the gap). That failed our check, as it did no better between like cases than predicting no change. On Si its +1/0 levels were on average 0.31 eV too low (28%), and its 0/−1 levels 0.13 eV too high (12%). On SiC those of a C adatom over a second-layer C, which may not be the measured centre, were 2.01 eV too high (62%). On the hollow site, which was tried afterwards, its +1/0 level was 0.43 eV too low (13%), and its 0/−1 level 0.92 eV too high (28%). Against 46 measured levels of main-group defects in bulk crystals, placed in the middle of such stacks' channels, HSE06 gave a value for 43, and was 0.13 eV off on average (7% of the gap). That missed our marks, but beat predicting no change between like cases. Against 24 measured levels of transition metals placed likewise, HSE06 was 0.18 eV off on average (13% of the gap). That passed our check. Against 9 measured levels in insulators, which are less surely assigned, HSE06 gave a value for 7, and was 0.54 eV off on average (8% of the insulator's calculated gap), mostly too low. That missed our marks, but beat predicting no change between like cases. Against 36 measured valence offsets at insulators, HSE06 was 0.73 eV off on average (36% of their size), mostly too low. That missed our marks, but beat predicting no change between like cases. HSE06's isotropic hyperfine couplings were a median of 22% from 9 measured ones. That missed our marks, but beat predicting no change between like cases. For Si₃N₄ on the polar faces of GaN, the HSE06 barrier for holes from amorphous Si₃N₄ into GaN, at its (0001) face, is 0.10 eV (23%) over the median of 4 laboratories' measurements, which span 1.6 eV. For Si₃N₄ on the polar faces of GaN, the HSE06 barrier for holes from GaN into amorphous Si₃N₄, at its (000-1) face, is 0.51 eV (11% of the latter layer's calculated gap) under the median of 2 laboratories' measurements. At the nitride's K centre (a dangling bond on Si with three N behind it), HSE06 had the neutral's spin on that Si, as measured, at 6 of 6 sites, and the measured negative U at 2 of 6 sites (with no value at 1). The mean of its two levels was 1.22 eV too low (27% of the gap). This is no independent check. "}, {"for": ["25%: a dangling bond on Si, backed by three N, with Al₀.₂₅Ga₀.₇₅N"], "about": "Plane-wave PAW DFT, with waves that fade out about a cutoff of 510 eV and end at 561, the one k-point (¼, ¼, ¼) and 0.01 eV of Gaussian smearing. The meta-GGA r²SCAN and the screened hybrid HSE06 each relaxed all the atoms, at a fixed lattice. The learned potential PET-MAD proposed the forms. Each defect is in its lowest held charge, and a group such as OH is whole unless a note says otherwise. A layer's band edges are calculated apart, in the same functional on a k-mesh, and lined up by the potential at its inner atoms. They are the bulk material's, and lack a thin layer's confinement, though a monolayer's are those of the lone sheet. A crystal's have r²SCAN's shift from spin–orbit coupling, which nothing else has, and a glass's lie in the tails of its bands. Against 10 measured activation energies of H₂'s reaction with dangling bonds and of the H's loss, with zero-point terms, HSE06 was 0.35 eV off on average (16% of their size). That missed our marks, but beat predicting no change between like cases. The others' mean misses were: HISS 0.36 eV (17%), r²SCAN 0.39 eV (18%). At the Si and Ge of a channel, its barriers counted from H₂ in the gas were on average 0.33 eV too low (21%), and its energies to free an H atom 0.48 eV too high (18%). Some of the measured barriers count from H₂ dissolved in the oxide, which could move that first error by 0.1 eV (6%) either way. Those are all in Si, SiGe, SiC or SiO₂, and no other material's, passivant's or step's energy was checked. r²SCAN's anharmonic X–H stretches were on average 2.6% from 12 measured ones, some of them on free surfaces. That failed our check, as it did no better between like cases than predicting no change. Against 10 measured levels of dangling bonds at Si and SiC under SiO₂, HSE06 was 0.58 eV off on average (28% of the gap). That failed our check, as it did no better between like cases than predicting no change. On Si its +1/0 levels were on average 0.31 eV too low (28%), and its 0/−1 levels 0.13 eV too high (12%). On SiC those of a C adatom over a second-layer C, which may not be the measured centre, were 2.01 eV too high (62%). On the hollow site, which was tried afterwards, its +1/0 level was 0.43 eV too low (13%), and its 0/−1 level 0.92 eV too high (28%). Against 46 measured levels of main-group defects in bulk crystals, placed in the middle of such stacks' channels, HSE06 gave a value for 43, and was 0.13 eV off on average (7% of the gap). That missed our marks, but beat predicting no change between like cases. Against 24 measured levels of transition metals placed likewise, HSE06 was 0.18 eV off on average (13% of the gap). That passed our check. Against 9 measured levels in insulators, which are less surely assigned, HSE06 gave a value for 7, and was 0.54 eV off on average (8% of the insulator's calculated gap), mostly too low. That missed our marks, but beat predicting no change between like cases. Against 36 measured valence offsets at insulators, HSE06 was 0.73 eV off on average (36% of their size), mostly too low. That missed our marks, but beat predicting no change between like cases. HSE06's isotropic hyperfine couplings were a median of 22% from 9 measured ones. That missed our marks, but beat predicting no change between like cases. For Si₃N₄ on the polar faces of Al₀.₂₅Ga₀.₇₅N, the HSE06 barrier for holes from Al₀.₂₅Ga₀.₇₅N into amorphous Si₃N₄, at its (0001) face, is 0.83 eV (19% of the latter layer's calculated gap) under one laboratory's measurement. For Si₃N₄ on the polar faces of Al₀.₂₅Ga₀.₇₅N, the HSE06 barrier for electrons from Al₀.₂₅Ga₀.₇₅N into amorphous Si₃N₄, at its (0001) face, is 0.70 eV (94%) over one laboratory's measurement. At the nitride's K centre (a dangling bond on Si with three N behind it), HSE06 had the neutral's spin on that Si, as measured, at 6 of 6 sites, and the measured negative U at 2 of 6 sites (with no value at 1). The mean of its two levels was 1.22 eV too low (27% of the gap). This is no independent check. "}], "members": [{"member": "0%: a dangling bond on Si, backed by three N, with GaN", "note": "In HSE06 these two charges are never the lowest together.", "HSE06": 1.18, "HISS": 1.53, "TASK": 0.84}, {"member": "25%: a dangling bond on Si, backed by three N, with Al₀.₂₅Ga₀.₇₅N", "HSE06": 0.89, "HISS": 1.18, "TASK": 0.6, "r²SCAN": 0.32}], "agreement": {"margin": 0.05, "HISS against HSE06": {"on_each_member's_sign": {"agree": 2, "disagree": 0}, "on_each_pair's_order": {"agree": 1, "disagree": 0}, "mean_difference": 0.32, "mean_absolute_difference_as_percent_of_the_mean_size": 30.9, "mean_absolute_difference_in_changes_between_members_as_percent_of_their_mean_size": 20.7}, "TASK against HSE06": {"on_each_member's_sign": {"agree": 2, "disagree": 0}, "on_each_pair's_order": {"agree": 1, "disagree": 0}, "mean_difference": -0.315, "mean_absolute_difference_as_percent_of_the_mean_size": 30.4, "mean_absolute_difference_in_changes_between_members_as_percent_of_their_mean_size": 17.2}}}, {"quantity": "the level +1/0 with the passivant, in eV over the valence edge of the material that each member names", "methods_and_checks": [{"for": ["0%: a dangling bond on Si, backed by three N, with GaN"], "about": "Plane-wave PAW DFT, with waves that fade out about a cutoff of 510 eV and end at 561, the one k-point (¼, ¼, ¼) and 0.01 eV of Gaussian smearing. The meta-GGA r²SCAN and the screened hybrid HSE06 each relaxed all the atoms, at a fixed lattice. The learned potential PET-MAD proposed the forms. Each defect is in its lowest held charge, and a group such as OH is whole unless a note says otherwise. A layer's band edges are calculated apart, in the same functional on a k-mesh, and lined up by the potential at its inner atoms. They are the bulk material's, and lack a thin layer's confinement, though a monolayer's are those of the lone sheet. A crystal's have r²SCAN's shift from spin–orbit coupling, which nothing else has, and a glass's lie in the tails of its bands. Against 10 measured activation energies of H₂'s reaction with dangling bonds and of the H's loss, with zero-point terms, HSE06 was 0.35 eV off on average (16% of their size). That missed our marks, but beat predicting no change between like cases. The others' mean misses were: HISS 0.36 eV (17%), r²SCAN 0.39 eV (18%). At the Si and Ge of a channel, its barriers counted from H₂ in the gas were on average 0.33 eV too low (21%), and its energies to free an H atom 0.48 eV too high (18%). Some of the measured barriers count from H₂ dissolved in the oxide, which could move that first error by 0.1 eV (6%) either way. Those are all in Si, SiGe, SiC or SiO₂, and no other material's, passivant's or step's energy was checked. r²SCAN's anharmonic X–H stretches were on average 2.6% from 12 measured ones, some of them on free surfaces. That failed our check, as it did no better between like cases than predicting no change. Against 10 measured levels of dangling bonds at Si and SiC under SiO₂, HSE06 was 0.58 eV off on average (28% of the gap). That failed our check, as it did no better between like cases than predicting no change. On Si its +1/0 levels were on average 0.31 eV too low (28%), and its 0/−1 levels 0.13 eV too high (12%). On SiC those of a C adatom over a second-layer C, which may not be the measured centre, were 2.01 eV too high (62%). On the hollow site, which was tried afterwards, its +1/0 level was 0.43 eV too low (13%), and its 0/−1 level 0.92 eV too high (28%). Against 46 measured levels of main-group defects in bulk crystals, placed in the middle of such stacks' channels, HSE06 gave a value for 43, and was 0.13 eV off on average (7% of the gap). That missed our marks, but beat predicting no change between like cases. Against 24 measured levels of transition metals placed likewise, HSE06 was 0.18 eV off on average (13% of the gap). That passed our check. Against 9 measured levels in insulators, which are less surely assigned, HSE06 gave a value for 7, and was 0.54 eV off on average (8% of the insulator's calculated gap), mostly too low. That missed our marks, but beat predicting no change between like cases. Against 36 measured valence offsets at insulators, HSE06 was 0.73 eV off on average (36% of their size), mostly too low. That missed our marks, but beat predicting no change between like cases. HSE06's isotropic hyperfine couplings were a median of 22% from 9 measured ones. That missed our marks, but beat predicting no change between like cases. For Si₃N₄ on the polar faces of GaN, the HSE06 barrier for holes from amorphous Si₃N₄ into GaN, at its (0001) face, is 0.10 eV (23%) over the median of 4 laboratories' measurements, which span 1.6 eV. For Si₃N₄ on the polar faces of GaN, the HSE06 barrier for holes from GaN into amorphous Si₃N₄, at its (000-1) face, is 0.51 eV (11% of the latter layer's calculated gap) under the median of 2 laboratories' measurements. At the nitride's K centre (a dangling bond on Si with three N behind it), HSE06 had the neutral's spin on that Si, as measured, at 6 of 6 sites, and the measured negative U at 2 of 6 sites (with no value at 1). The mean of its two levels was 1.22 eV too low (27% of the gap). This is no independent check. "}, {"for": ["25%: a dangling bond on Si, backed by three N, with Al₀.₂₅Ga₀.₇₅N"], "about": "Plane-wave PAW DFT, with waves that fade out about a cutoff of 510 eV and end at 561, the one k-point (¼, ¼, ¼) and 0.01 eV of Gaussian smearing. The meta-GGA r²SCAN and the screened hybrid HSE06 each relaxed all the atoms, at a fixed lattice. The learned potential PET-MAD proposed the forms. Each defect is in its lowest held charge, and a group such as OH is whole unless a note says otherwise. A layer's band edges are calculated apart, in the same functional on a k-mesh, and lined up by the potential at its inner atoms. They are the bulk material's, and lack a thin layer's confinement, though a monolayer's are those of the lone sheet. A crystal's have r²SCAN's shift from spin–orbit coupling, which nothing else has, and a glass's lie in the tails of its bands. Against 10 measured activation energies of H₂'s reaction with dangling bonds and of the H's loss, with zero-point terms, HSE06 was 0.35 eV off on average (16% of their size). That missed our marks, but beat predicting no change between like cases. The others' mean misses were: HISS 0.36 eV (17%), r²SCAN 0.39 eV (18%). At the Si and Ge of a channel, its barriers counted from H₂ in the gas were on average 0.33 eV too low (21%), and its energies to free an H atom 0.48 eV too high (18%). Some of the measured barriers count from H₂ dissolved in the oxide, which could move that first error by 0.1 eV (6%) either way. Those are all in Si, SiGe, SiC or SiO₂, and no other material's, passivant's or step's energy was checked. r²SCAN's anharmonic X–H stretches were on average 2.6% from 12 measured ones, some of them on free surfaces. That failed our check, as it did no better between like cases than predicting no change. Against 10 measured levels of dangling bonds at Si and SiC under SiO₂, HSE06 was 0.58 eV off on average (28% of the gap). That failed our check, as it did no better between like cases than predicting no change. On Si its +1/0 levels were on average 0.31 eV too low (28%), and its 0/−1 levels 0.13 eV too high (12%). On SiC those of a C adatom over a second-layer C, which may not be the measured centre, were 2.01 eV too high (62%). On the hollow site, which was tried afterwards, its +1/0 level was 0.43 eV too low (13%), and its 0/−1 level 0.92 eV too high (28%). Against 46 measured levels of main-group defects in bulk crystals, placed in the middle of such stacks' channels, HSE06 gave a value for 43, and was 0.13 eV off on average (7% of the gap). That missed our marks, but beat predicting no change between like cases. Against 24 measured levels of transition metals placed likewise, HSE06 was 0.18 eV off on average (13% of the gap). That passed our check. Against 9 measured levels in insulators, which are less surely assigned, HSE06 gave a value for 7, and was 0.54 eV off on average (8% of the insulator's calculated gap), mostly too low. That missed our marks, but beat predicting no change between like cases. Against 36 measured valence offsets at insulators, HSE06 was 0.73 eV off on average (36% of their size), mostly too low. That missed our marks, but beat predicting no change between like cases. HSE06's isotropic hyperfine couplings were a median of 22% from 9 measured ones. That missed our marks, but beat predicting no change between like cases. For Si₃N₄ on the polar faces of Al₀.₂₅Ga₀.₇₅N, the HSE06 barrier for holes from Al₀.₂₅Ga₀.₇₅N into amorphous Si₃N₄, at its (0001) face, is 0.83 eV (19% of the latter layer's calculated gap) under one laboratory's measurement. For Si₃N₄ on the polar faces of Al₀.₂₅Ga₀.₇₅N, the HSE06 barrier for electrons from Al₀.₂₅Ga₀.₇₅N into amorphous Si₃N₄, at its (0001) face, is 0.70 eV (94%) over one laboratory's measurement. At the nitride's K centre (a dangling bond on Si with three N behind it), HSE06 had the neutral's spin on that Si, as measured, at 6 of 6 sites, and the measured negative U at 2 of 6 sites (with no value at 1). The mean of its two levels was 1.22 eV too low (27% of the gap). This is no independent check. "}], "members": [{"member": "0%: a dangling bond on Si, backed by three N, with GaN", "note": "In HSE06 these two charges are never the lowest together.", "HSE06": 0.92, "HISS": 1.3, "TASK": 0.61, "r²SCAN": 0.46}, {"member": "25%: a dangling bond on Si, backed by three N, with Al₀.₂₅Ga₀.₇₅N", "HSE06": 1.71, "HISS": 2.21, "TASK": 1.37, "r²SCAN": 1.2}], "agreement": {"margin": 0.05, "HISS against HSE06": {"on_each_member's_sign": {"agree": 2, "disagree": 0}, "on_each_pair's_order": {"agree": 1, "disagree": 0}, "mean_difference": 0.44, "mean_absolute_difference_as_percent_of_the_mean_size": 33.5, "mean_absolute_difference_in_changes_between_members_as_percent_of_their_mean_size": 15.2}, "TASK against HSE06": {"on_each_member's_sign": {"agree": 2, "disagree": 0}, "on_each_pair's_order": {"agree": 1, "disagree": 0}, "mean_difference": -0.325, "mean_absolute_difference_as_percent_of_the_mean_size": 24.7, "mean_absolute_difference_in_changes_between_members_as_percent_of_their_mean_size": 3.8}, "r²SCAN against HSE06": {"on_each_member's_sign": {"agree": 2, "disagree": 0}, "on_each_pair's_order": {"agree": 1, "disagree": 0}, "mean_difference": -0.485, "mean_absolute_difference_as_percent_of_the_mean_size": 36.9, "mean_absolute_difference_in_changes_between_members_as_percent_of_their_mean_size": 6.3}}}, {"quantity": "the level 0/−1 with the passivant, in eV over the valence edge of the material that each member names", "methods_and_checks": [{"for": ["0%: a dangling bond on Si, backed by three N, with GaN"], "about": "Plane-wave PAW DFT, with waves that fade out about a cutoff of 510 eV and end at 561, the one k-point (¼, ¼, ¼) and 0.01 eV of Gaussian smearing. The meta-GGA r²SCAN and the screened hybrid HSE06 each relaxed all the atoms, at a fixed lattice. The learned potential PET-MAD proposed the forms. Each defect is in its lowest held charge, and a group such as OH is whole unless a note says otherwise. A layer's band edges are calculated apart, in the same functional on a k-mesh, and lined up by the potential at its inner atoms. They are the bulk material's, and lack a thin layer's confinement, though a monolayer's are those of the lone sheet. A crystal's have r²SCAN's shift from spin–orbit coupling, which nothing else has, and a glass's lie in the tails of its bands. Against 10 measured activation energies of H₂'s reaction with dangling bonds and of the H's loss, with zero-point terms, HSE06 was 0.35 eV off on average (16% of their size). That missed our marks, but beat predicting no change between like cases. The others' mean misses were: HISS 0.36 eV (17%), r²SCAN 0.39 eV (18%). At the Si and Ge of a channel, its barriers counted from H₂ in the gas were on average 0.33 eV too low (21%), and its energies to free an H atom 0.48 eV too high (18%). Some of the measured barriers count from H₂ dissolved in the oxide, which could move that first error by 0.1 eV (6%) either way. Those are all in Si, SiGe, SiC or SiO₂, and no other material's, passivant's or step's energy was checked. r²SCAN's anharmonic X–H stretches were on average 2.6% from 12 measured ones, some of them on free surfaces. That failed our check, as it did no better between like cases than predicting no change. Against 10 measured levels of dangling bonds at Si and SiC under SiO₂, HSE06 was 0.58 eV off on average (28% of the gap). That failed our check, as it did no better between like cases than predicting no change. On Si its +1/0 levels were on average 0.31 eV too low (28%), and its 0/−1 levels 0.13 eV too high (12%). On SiC those of a C adatom over a second-layer C, which may not be the measured centre, were 2.01 eV too high (62%). On the hollow site, which was tried afterwards, its +1/0 level was 0.43 eV too low (13%), and its 0/−1 level 0.92 eV too high (28%). Against 46 measured levels of main-group defects in bulk crystals, placed in the middle of such stacks' channels, HSE06 gave a value for 43, and was 0.13 eV off on average (7% of the gap). That missed our marks, but beat predicting no change between like cases. Against 24 measured levels of transition metals placed likewise, HSE06 was 0.18 eV off on average (13% of the gap). That passed our check. Against 9 measured levels in insulators, which are less surely assigned, HSE06 gave a value for 7, and was 0.54 eV off on average (8% of the insulator's calculated gap), mostly too low. That missed our marks, but beat predicting no change between like cases. Against 36 measured valence offsets at insulators, HSE06 was 0.73 eV off on average (36% of their size), mostly too low. That missed our marks, but beat predicting no change between like cases. HSE06's isotropic hyperfine couplings were a median of 22% from 9 measured ones. That missed our marks, but beat predicting no change between like cases. For Si₃N₄ on the polar faces of GaN, the HSE06 barrier for holes from amorphous Si₃N₄ into GaN, at its (0001) face, is 0.10 eV (23%) over the median of 4 laboratories' measurements, which span 1.6 eV. For Si₃N₄ on the polar faces of GaN, the HSE06 barrier for holes from GaN into amorphous Si₃N₄, at its (000-1) face, is 0.51 eV (11% of the latter layer's calculated gap) under the median of 2 laboratories' measurements. At the nitride's K centre (a dangling bond on Si with three N behind it), HSE06 had the neutral's spin on that Si, as measured, at 6 of 6 sites, and the measured negative U at 2 of 6 sites (with no value at 1). The mean of its two levels was 1.22 eV too low (27% of the gap). This is no independent check. "}, {"for": ["25%: a dangling bond on Si, backed by three N, with Al₀.₂₅Ga₀.₇₅N"], "about": "Plane-wave PAW DFT, with waves that fade out about a cutoff of 510 eV and end at 561, the one k-point (¼, ¼, ¼) and 0.01 eV of Gaussian smearing. The meta-GGA r²SCAN and the screened hybrid HSE06 each relaxed all the atoms, at a fixed lattice. The learned potential PET-MAD proposed the forms. Each defect is in its lowest held charge, and a group such as OH is whole unless a note says otherwise. A layer's band edges are calculated apart, in the same functional on a k-mesh, and lined up by the potential at its inner atoms. They are the bulk material's, and lack a thin layer's confinement, though a monolayer's are those of the lone sheet. A crystal's have r²SCAN's shift from spin–orbit coupling, which nothing else has, and a glass's lie in the tails of its bands. Against 10 measured activation energies of H₂'s reaction with dangling bonds and of the H's loss, with zero-point terms, HSE06 was 0.35 eV off on average (16% of their size). That missed our marks, but beat predicting no change between like cases. The others' mean misses were: HISS 0.36 eV (17%), r²SCAN 0.39 eV (18%). At the Si and Ge of a channel, its barriers counted from H₂ in the gas were on average 0.33 eV too low (21%), and its energies to free an H atom 0.48 eV too high (18%). Some of the measured barriers count from H₂ dissolved in the oxide, which could move that first error by 0.1 eV (6%) either way. Those are all in Si, SiGe, SiC or SiO₂, and no other material's, passivant's or step's energy was checked. r²SCAN's anharmonic X–H stretches were on average 2.6% from 12 measured ones, some of them on free surfaces. That failed our check, as it did no better between like cases than predicting no change. Against 10 measured levels of dangling bonds at Si and SiC under SiO₂, HSE06 was 0.58 eV off on average (28% of the gap). That failed our check, as it did no better between like cases than predicting no change. On Si its +1/0 levels were on average 0.31 eV too low (28%), and its 0/−1 levels 0.13 eV too high (12%). On SiC those of a C adatom over a second-layer C, which may not be the measured centre, were 2.01 eV too high (62%). On the hollow site, which was tried afterwards, its +1/0 level was 0.43 eV too low (13%), and its 0/−1 level 0.92 eV too high (28%). Against 46 measured levels of main-group defects in bulk crystals, placed in the middle of such stacks' channels, HSE06 gave a value for 43, and was 0.13 eV off on average (7% of the gap). That missed our marks, but beat predicting no change between like cases. Against 24 measured levels of transition metals placed likewise, HSE06 was 0.18 eV off on average (13% of the gap). That passed our check. Against 9 measured levels in insulators, which are less surely assigned, HSE06 gave a value for 7, and was 0.54 eV off on average (8% of the insulator's calculated gap), mostly too low. That missed our marks, but beat predicting no change between like cases. Against 36 measured valence offsets at insulators, HSE06 was 0.73 eV off on average (36% of their size), mostly too low. That missed our marks, but beat predicting no change between like cases. HSE06's isotropic hyperfine couplings were a median of 22% from 9 measured ones. That missed our marks, but beat predicting no change between like cases. For Si₃N₄ on the polar faces of Al₀.₂₅Ga₀.₇₅N, the HSE06 barrier for holes from Al₀.₂₅Ga₀.₇₅N into amorphous Si₃N₄, at its (0001) face, is 0.83 eV (19% of the latter layer's calculated gap) under one laboratory's measurement. For Si₃N₄ on the polar faces of Al₀.₂₅Ga₀.₇₅N, the HSE06 barrier for electrons from Al₀.₂₅Ga₀.₇₅N into amorphous Si₃N₄, at its (0001) face, is 0.70 eV (94%) over one laboratory's measurement. At the nitride's K centre (a dangling bond on Si with three N behind it), HSE06 had the neutral's spin on that Si, as measured, at 6 of 6 sites, and the measured negative U at 2 of 6 sites (with no value at 1). The mean of its two levels was 1.22 eV too low (27% of the gap). This is no independent check. "}], "members": [{"member": "0%: a dangling bond on Si, backed by three N, with GaN", "HSE06": 3.23, "HISS": 3.69, "TASK": 2.78, "r²SCAN": 2.48}, {"member": "25%: a dangling bond on Si, backed by three N, with Al₀.₂₅Ga₀.₇₅N", "HSE06": 3.45, "HISS": 3.94, "TASK": 3.02, "r²SCAN": 2.7}], "agreement": {"margin": 0.05, "HISS against HSE06": {"on_each_member's_sign": {"agree": 2, "disagree": 0}, "on_each_pair's_order": {"agree": 1, "disagree": 0}, "mean_difference": 0.475, "mean_absolute_difference_as_percent_of_the_mean_size": 14.2, "mean_absolute_difference_in_changes_between_members_as_percent_of_their_mean_size": 13.6}, "TASK against HSE06": {"on_each_member's_sign": {"agree": 2, "disagree": 0}, "on_each_pair's_order": {"agree": 1, "disagree": 0}, "mean_difference": -0.44, "mean_absolute_difference_as_percent_of_the_mean_size": 13.2, "mean_absolute_difference_in_changes_between_members_as_percent_of_their_mean_size": 9.1}, "r²SCAN against HSE06": {"on_each_member's_sign": {"agree": 2, "disagree": 0}, "on_each_pair's_order": {"agree": 1, "disagree": 0}, "mean_difference": -0.75, "mean_absolute_difference_as_percent_of_the_mean_size": 22.5, "mean_absolute_difference_in_changes_between_members_as_percent_of_their_mean_size": 0.0}}}, {"quantity": "the level −1/−2 with the passivant, in eV over the valence edge of the material that each member names", "methods_and_checks": [{"for": ["0%: a dangling bond on Si, backed by three N, with GaN"], "about": "Plane-wave PAW DFT, with waves that fade out about a cutoff of 510 eV and end at 561, the one k-point (¼, ¼, ¼) and 0.01 eV of Gaussian smearing. The meta-GGA r²SCAN and the screened hybrid HSE06 each relaxed all the atoms, at a fixed lattice. The learned potential PET-MAD proposed the forms. Each defect is in its lowest held charge, and a group such as OH is whole unless a note says otherwise. A layer's band edges are calculated apart, in the same functional on a k-mesh, and lined up by the potential at its inner atoms. They are the bulk material's, and lack a thin layer's confinement, though a monolayer's are those of the lone sheet. A crystal's have r²SCAN's shift from spin–orbit coupling, which nothing else has, and a glass's lie in the tails of its bands. Against 10 measured activation energies of H₂'s reaction with dangling bonds and of the H's loss, with zero-point terms, HSE06 was 0.35 eV off on average (16% of their size). That missed our marks, but beat predicting no change between like cases. The others' mean misses were: HISS 0.36 eV (17%), r²SCAN 0.39 eV (18%). At the Si and Ge of a channel, its barriers counted from H₂ in the gas were on average 0.33 eV too low (21%), and its energies to free an H atom 0.48 eV too high (18%). Some of the measured barriers count from H₂ dissolved in the oxide, which could move that first error by 0.1 eV (6%) either way. Those are all in Si, SiGe, SiC or SiO₂, and no other material's, passivant's or step's energy was checked. r²SCAN's anharmonic X–H stretches were on average 2.6% from 12 measured ones, some of them on free surfaces. That failed our check, as it did no better between like cases than predicting no change. Against 10 measured levels of dangling bonds at Si and SiC under SiO₂, HSE06 was 0.58 eV off on average (28% of the gap). That failed our check, as it did no better between like cases than predicting no change. On Si its +1/0 levels were on average 0.31 eV too low (28%), and its 0/−1 levels 0.13 eV too high (12%). On SiC those of a C adatom over a second-layer C, which may not be the measured centre, were 2.01 eV too high (62%). On the hollow site, which was tried afterwards, its +1/0 level was 0.43 eV too low (13%), and its 0/−1 level 0.92 eV too high (28%). Against 46 measured levels of main-group defects in bulk crystals, placed in the middle of such stacks' channels, HSE06 gave a value for 43, and was 0.13 eV off on average (7% of the gap). That missed our marks, but beat predicting no change between like cases. Against 24 measured levels of transition metals placed likewise, HSE06 was 0.18 eV off on average (13% of the gap). That passed our check. Against 9 measured levels in insulators, which are less surely assigned, HSE06 gave a value for 7, and was 0.54 eV off on average (8% of the insulator's calculated gap), mostly too low. That missed our marks, but beat predicting no change between like cases. Against 36 measured valence offsets at insulators, HSE06 was 0.73 eV off on average (36% of their size), mostly too low. That missed our marks, but beat predicting no change between like cases. HSE06's isotropic hyperfine couplings were a median of 22% from 9 measured ones. That missed our marks, but beat predicting no change between like cases. For Si₃N₄ on the polar faces of GaN, the HSE06 barrier for holes from amorphous Si₃N₄ into GaN, at its (0001) face, is 0.10 eV (23%) over the median of 4 laboratories' measurements, which span 1.6 eV. For Si₃N₄ on the polar faces of GaN, the HSE06 barrier for holes from GaN into amorphous Si₃N₄, at its (000-1) face, is 0.51 eV (11% of the latter layer's calculated gap) under the median of 2 laboratories' measurements. At the nitride's K centre (a dangling bond on Si with three N behind it), HSE06 had the neutral's spin on that Si, as measured, at 6 of 6 sites, and the measured negative U at 2 of 6 sites (with no value at 1). The mean of its two levels was 1.22 eV too low (27% of the gap). This is no independent check. "}, {"for": ["25%: a dangling bond on Si, backed by three N, with Al₀.₂₅Ga₀.₇₅N"], "about": "Plane-wave PAW DFT, with waves that fade out about a cutoff of 510 eV and end at 561, the one k-point (¼, ¼, ¼) and 0.01 eV of Gaussian smearing. The meta-GGA r²SCAN and the screened hybrid HSE06 each relaxed all the atoms, at a fixed lattice. The learned potential PET-MAD proposed the forms. Each defect is in its lowest held charge, and a group such as OH is whole unless a note says otherwise. A layer's band edges are calculated apart, in the same functional on a k-mesh, and lined up by the potential at its inner atoms. They are the bulk material's, and lack a thin layer's confinement, though a monolayer's are those of the lone sheet. A crystal's have r²SCAN's shift from spin–orbit coupling, which nothing else has, and a glass's lie in the tails of its bands. Against 10 measured activation energies of H₂'s reaction with dangling bonds and of the H's loss, with zero-point terms, HSE06 was 0.35 eV off on average (16% of their size). That missed our marks, but beat predicting no change between like cases. The others' mean misses were: HISS 0.36 eV (17%), r²SCAN 0.39 eV (18%). At the Si and Ge of a channel, its barriers counted from H₂ in the gas were on average 0.33 eV too low (21%), and its energies to free an H atom 0.48 eV too high (18%). Some of the measured barriers count from H₂ dissolved in the oxide, which could move that first error by 0.1 eV (6%) either way. Those are all in Si, SiGe, SiC or SiO₂, and no other material's, passivant's or step's energy was checked. r²SCAN's anharmonic X–H stretches were on average 2.6% from 12 measured ones, some of them on free surfaces. That failed our check, as it did no better between like cases than predicting no change. Against 10 measured levels of dangling bonds at Si and SiC under SiO₂, HSE06 was 0.58 eV off on average (28% of the gap). That failed our check, as it did no better between like cases than predicting no change. On Si its +1/0 levels were on average 0.31 eV too low (28%), and its 0/−1 levels 0.13 eV too high (12%). On SiC those of a C adatom over a second-layer C, which may not be the measured centre, were 2.01 eV too high (62%). On the hollow site, which was tried afterwards, its +1/0 level was 0.43 eV too low (13%), and its 0/−1 level 0.92 eV too high (28%). Against 46 measured levels of main-group defects in bulk crystals, placed in the middle of such stacks' channels, HSE06 gave a value for 43, and was 0.13 eV off on average (7% of the gap). That missed our marks, but beat predicting no change between like cases. Against 24 measured levels of transition metals placed likewise, HSE06 was 0.18 eV off on average (13% of the gap). That passed our check. Against 9 measured levels in insulators, which are less surely assigned, HSE06 gave a value for 7, and was 0.54 eV off on average (8% of the insulator's calculated gap), mostly too low. That missed our marks, but beat predicting no change between like cases. Against 36 measured valence offsets at insulators, HSE06 was 0.73 eV off on average (36% of their size), mostly too low. That missed our marks, but beat predicting no change between like cases. HSE06's isotropic hyperfine couplings were a median of 22% from 9 measured ones. That missed our marks, but beat predicting no change between like cases. For Si₃N₄ on the polar faces of Al₀.₂₅Ga₀.₇₅N, the HSE06 barrier for holes from Al₀.₂₅Ga₀.₇₅N into amorphous Si₃N₄, at its (0001) face, is 0.83 eV (19% of the latter layer's calculated gap) under one laboratory's measurement. For Si₃N₄ on the polar faces of Al₀.₂₅Ga₀.₇₅N, the HSE06 barrier for electrons from Al₀.₂₅Ga₀.₇₅N into amorphous Si₃N₄, at its (0001) face, is 0.70 eV (94%) over one laboratory's measurement. At the nitride's K centre (a dangling bond on Si with three N behind it), HSE06 had the neutral's spin on that Si, as measured, at 6 of 6 sites, and the measured negative U at 2 of 6 sites (with no value at 1). The mean of its two levels was 1.22 eV too low (27% of the gap). This is no independent check. "}], "members": [{"member": "0%: a dangling bond on Si, backed by three N, with GaN", "HSE06": 3.54, "HISS": 4.14, "TASK": 3.23, "r²SCAN": 2.96}, {"member": "25%: a dangling bond on Si, backed by three N, with Al₀.₂₅Ga₀.₇₅N", "HSE06": 3.8, "HISS": 4.42, "TASK": 3.48, "r²SCAN": 3.21}], "agreement": {"margin": 0.05, "HISS against HSE06": {"on_each_member's_sign": {"agree": 2, "disagree": 0}, "on_each_pair's_order": {"agree": 1, "disagree": 0}, "mean_difference": 0.61, "mean_absolute_difference_as_percent_of_the_mean_size": 16.6, "mean_absolute_difference_in_changes_between_members_as_percent_of_their_mean_size": 7.7}, "TASK against HSE06": {"on_each_member's_sign": {"agree": 2, "disagree": 0}, "on_each_pair's_order": {"agree": 1, "disagree": 0}, "mean_difference": -0.315, "mean_absolute_difference_as_percent_of_the_mean_size": 8.6, "mean_absolute_difference_in_changes_between_members_as_percent_of_their_mean_size": 3.8}, "r²SCAN against HSE06": {"on_each_member's_sign": {"agree": 2, "disagree": 0}, "on_each_pair's_order": {"agree": 1, "disagree": 0}, "mean_difference": -0.585, "mean_absolute_difference_as_percent_of_the_mean_size": 15.9, "mean_absolute_difference_in_changes_between_members_as_percent_of_their_mean_size": 3.8}}}]}